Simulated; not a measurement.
{"formula": "AlSnSbO6", "space_group": "P-31c", "property": "point defect", "of": {"defect": "Nb on Sn's site"}, "method": {"name": "r²SCAN supercell at one k-point, searched from several starting structures in PBEsol, relaxed in VASP, given its energies by single points in our DFT code, corrected for its size, and set against HSE06's band edges", "program": "VASP 6.6.1 for the supercells' structures, with our DFT code for their energies, our DFT code for the band edges and the permittivity, and pydefect 0.10.1 for the correction", "known_error": "Twenty donors' levels were 0.15 eV from measured ones on average, but the seven deeper than 0.1 eV were 0.4 off and the worst 1.4; formation energies were 0.5 eV off for Schottky and Frenkel pairs, nearly all in halides, and a like calculation of neutral oxygen vacancies was 0.8 eV off. All those tests but the oxygen vacancies' had VASP's energies for the supercells, and not our DFT code's. The cells weren't relaxed again in our DFT code, which would usually change the energies only slightly. A capture's relaxation and emission peak are more sensitive to that."}, "notes": ["Charges from +1 to −1 were calculated, in a supercell of 72 atoms whose images lie 10.0 Å apart. There, at one mean-value k-point, away from Γ, VASP relaxed nine defect structures with PBEsol, and then, with r²SCAN, the best at each charge that the defect held. A relaxation stops, often at its first step in the second functional, once it is predicted to gain under 4 meV more in the first or 8 meV in the second, and that gain is counted. One that runs out of steps may have up to 50 meV left. The size correction (after Kumagai and Oba) uses a static permittivity of 10.7 to 12.3 by axis.", "The remaining notes are on the crystal's structure and ground state.", "The gap in r²SCAN is typically 20 to 30% too narrow, by our tests."], "caution": "Some of these results are doubtful; see the notes after them.", "values": {"host_band_gap_eV": 3.56, "stable_charges": [1, 0], "further_charges_may_be_stable": true, "transition_levels": [{"charges": "+1/0", "above_valence_band_eV": 3.18, "below_conduction_band_eV": 0.38, "kind": "electron localised at the defect"}], "formation_energy_with_fermi_level_at_valence_band_top_eV": {"+1": -2.42, "0": 0.76}, "formation_energy_with_fermi_level_in_mid_gap_eV": -0.64, "growth_for_these_energies": {"favours_the_defect": "most", "chemical_potentials_from_elements_at_0_K_eV": {"Nb": -5.22, "Sn": -1.59}, "in_equilibrium_with": ["the phases into which the crystal would decompose, in its place", "solid SnO₂ from the Materials Project", "solid AlSbO₄ from OQMD", "solid AlNbO₄ from the Materials Project", "solid NbSbO₄ from the Materials Project"]}, "unpaired_electrons": {"+1": 0, "0": 1}, "capture_of_a_carrier": {"charge_before": 0, "captures": "hole", "zero_phonon_line_eV": 3.18, "relaxation_energy_eV": 0.79, "mean_phonon_energy_meV": 91, "huang_rhys_factor": 8.7, "classical_barrier_to_nonradiative_capture_eV": 1.8, "emission_peak_if_radiative_eV": 2.39, "emission_width_at_300_K_eV": 0.65}}, "structure": {"cell": {"a": 4.997, "c": 8.867}, "sites": [["Al", "2c", "1/3", "2/3", 0.25], ["Sn", "2b", 0, 0, 0], ["Sb", "2d", "2/3", "1/3", 0.25], ["O", "12i", 0.0113, 0.3521, 0.1323]], "relaxed_in": "r²SCAN", "starting_structure": "a calculated one from the Alexandria database"}, "ground_state": {"method": "r²SCAN", "program": "our DFT code", "energy_above_hull_meV_per_atom": 42, "magnetic_order": "none"}, "notes_on_the_results": {"notes": ["Aligned by the mean electrostatic potential, HSE06's valence-band top lies 0.89 eV below r²SCAN's, and its conduction-band bottom 0.17 eV above r²SCAN's, whose gap is 2.49 eV with the supercell's settings. These values leave out spin–orbit coupling, which hardly changes the ground state's gap. Unless it is said below, a deep level stays put while those edges move, so its depth changes by that edge's shift.", "The formation energies and levels are from single points in our DFT code with r²SCAN, at the same k-point, on the structures that VASP relaxed: the perfect cell's and the defect's at charges of +1 and 0, and also as the trapped electron distorts it. The elements' energies are our DFT code's too, as the chemical potentials are. The structures, the spins, the orbitals that decide which states count and the relaxation that follows a capture are VASP's. So are r²SCAN's own gap and band edges above, and the energy by which the perfect crystal traps a carrier, which therefore compares only roughly with the energies here.", "At the level (+1/0) the electron is localised on a single Nb (one with 6 O neighbours). Its energy is taken from the orbital that it fills, in the distorted cell with that orbital empty, since r²SCAN would spread it out, and moves with the conduction-band bottom from r²SCAN to HSE06. It isn't known whether the defect can turn negative, since no starting structure put a second electron into the first one's distortion.", "At a charge of +1, it has 6 O at 2.04 Å, where Sn had 6 O at 2.09 Å. At a charge of 0 the defect has the localised electron. 80% of its orbital is on one Nb. The Nb's 6 bonds to O, of 2.04 Å, lengthen by between 0.03 and 0.06 Å.", "These energies put the crystal 42 meV per atom above its competing phases of other formulas, so it is taken as level with them, which narrows the chemical potentials' range or fixes them.", "At a charge of 0 the defect can capture a hole from the valence-band top, which frees 3.18 eV. The atoms then move, by 0.8 amu^½ Å in mass-weighted distance, and give 0.79 eV to phonons, so the emission peaks at 2.39 eV. Of that relaxation, 0.37 eV is the correction for the cell's size, mostly for the ions' polarisation beyond it. The motion and its forces are only those within the cell. By the forces that set off that motion, the phonons' mean energy is 91 meV, and so the Huang–Rhys factor is 8.7. That makes the band 0.63 eV wide at half its height in the cold, and 0.65 eV at 300 K. The two states' parabolas cross 1.8 eV up, which is the classical barrier to capture without light. Any error in HSE06's gap passes into these energies. Stiff modes rule the phonons' mean energy, so the Huang–Rhys factor is a lower bound. This isn't the light of a transition within Nb's own d or f shells, which wasn't calculated. The hole is taken from its band's edge, though by this method it first traps itself in this crystal, by 0.66 eV, which would lower the zero-phonon line by as much. In our tests in GaN, this method's emission peaks were 0.15 to 0.9 eV too low.", "Where Nb has a partly filled d or f shell, its levels are less sure, since r²SCAN misplaces such a shell. At a charge of −1 the extra electrons spread widely from each of the search's usual starting structures that settled in PBEsol, whose conduction band lies too low. So three distorted starting structures were relaxed again at a k-point where that band lies 1.01 eV higher. None gave a settled structure with those electrons localised in the gap. A DX centre isn't ruled out.", "O₂ is taken as no richer than at 1000 K and 1 bar, and all else is at 0 K. With the Fermi level less than 2.42 eV above the valence-band top its energy is below zero, so it would form until it had pushed the Fermi level back.", "Only the nearest neighbours are listed, so longer bonds may be left out. HSE06 often makes so wide a gap too narrow, by a few tenths of an eV or, in the widest, by over 2 eV, so levels may lie further from one edge or both than is given, and one just inside the true gap may be missed. The edges' error also passes into the formation energies of charged states, and of those with a shallow or localised carrier."]}, "run_times": {"this_property": ["Our DFT code, r²SCAN single point (18 atoms, 75 k-points): 11 s on 4 vCPUs (Intel Xeon).", "Our DFT code, HSE06 single point with band energies (18 atoms, 75 k-points, bands at 1 k-point): 76 s on 16 vCPUs (Intel Xeon).", "Our DFT code, r²SCAN single point with band energies (18 atoms, 144 k-points, bands at 4 k-points): 13 s on 4 vCPUs (Intel Xeon).", "Our DFT code, r²SCAN DFPT Γ-point phonons, permittivity and Born charges with their ground state (18 atoms, 75 k-points, further k-points of its own for the field's response): 55 s on 16 vCPUs (Intel Xeon).", "pydefect, finite-size charge corrections, 14 runs: 2 to 4 s each on 4 vCPUs (Intel Xeon), summing to 30 s.", "Our DFT code, r²SCAN single point, 4 runs (72 atoms, 1 k-point): from 11 s to 3.0 min (spin-polarised) on 4 vCPUs (Intel Xeon), summing to 4.1 min.", "Our DFT code, r²SCAN single point with band energies (18 atoms, 144 k-points, bands at 14 k-points): 26 s on 4 vCPUs (Intel Xeon).", "Its runs, timed or not, include those on the perfect crystal, and any on an element, but not those behind its hull of competing phases."]}}